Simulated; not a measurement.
{"formula": "ZrTiN2", "space_group": "I4_1/amd", "property": "Bader charges", "method": {"name": "r²SCAN, with Bader's analysis of the density", "program": "our DFT code", "known_error": "In our tests on over 100 crystals, our DFT code's and VASP's mean charges of an element differed by 0.01 e in the median, and by about 0.3 e at most, in perchlorates, where our DFT code's match a calculation with all the electrons."}, "notes": ["A Bader charge is not an oxidation state: in a salt it's usually smaller, and in an alloy it also counts how the atoms share the space.", "Our own script averages the atoms' charges, and gives any maximum of the density on a bond between two like atoms of a non-metal or metalloid to those atoms.", "Electrons between the atoms, as in an electride, count as an atom's unless the density has a maximum there."], "caution": "The crystal's structure or ground state is in some doubt; see the notes after the results.", "structure": {"origin_choice": 2, "cell": {"a": 4.443, "c": 8.814}, "sites": [["Zr", "4a", 0, 0.75, 0.125], ["Ti", "4b", 0, 0.25, 0.375], ["N", "8e", 0, 0.25, 0.1305]], "relaxed_in": "r²SCAN", "starting_structure": "a calculated one from the Alexandria database"}, "values": {"mean_charges_e": {"Zr": 2.06, "Ti": 1.77, "N": -1.92}, "mean_basin_volumes_Å3": {"Zr": 10.7, "Ti": 8.5, "N": 12.2}}, "ground_state": {"method": "r²SCAN", "program": "our DFT code", "energy_above_hull_meV_per_atom": 76, "magnetic_order": "none"}, "notes_on_the_results": {"notes": ["The remaining notes are on the crystal's structure and ground state.", "Another structure of this formula, one from the Materials Project in space group R-3m, lies 15 meV per atom below the crystal."]}, "run_times": {"this_property": ["Our DFT code, r²SCAN single point with Bader charges (8 atoms, 1,024 k-points): 14 s on 4 vCPUs (AMD EPYC)."]}}